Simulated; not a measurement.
{"formula": "C14H16S4", "space_group": "P-1", "property": "Bader charges", "method": {"name": "r²SCAN+rVV10, with Bader's analysis of the density", "program": "our DFT code", "known_error": "In our tests on over 100 crystals, our DFT code's and VASP's mean charges of an element differed by 0.01 e in the median, and by about 0.3 e at most, in perchlorates, where our DFT code's match a calculation with all the electrons."}, "notes": ["Sites are numbered by element in the order of the structure's list, and are given only where an element's atoms differ by 0.05 e or more.", "A Bader charge is not an oxidation state: in a salt it's usually smaller, and in an alloy it also counts how the atoms share the space.", "Our own script averages the atoms' charges, and gives any maximum of the density on a bond between two like atoms of a non-metal or metalloid to those atoms.", "The remaining notes are on the crystal's structure and ground state.", "In a crystal of molecules, the gap in r²SCAN+rVV10 was typically 35 to 45% narrower than by G₀W₀ in our tests."], "structure": {"cell": {"a": 5.116, "b": 10.332, "c": 13.346, "alpha": 107.55, "beta": 98.89, "gamma": 89.58}, "sites": [["C", "2i", 0.0497, 0.2871, 0.1076], ["C", "2i", 0.0544, 0.9486, 0.516], ["C", "2i", 0.0462, 0.509, 0.2364], ["C", "2i", 0.0823, 0.4389, 0.1207], ["C", "2i", 0.1403, 0.5867, 0.7409], ["C", "2i", 0.1717, 0.7202, 0.8286], ["C", "2i", 0.2591, 0.5575, 0.6546], ["C", "2i", 0.2415, 0.9355, 0.3452], ["C", "2i", 0.3467, 0.9659, 0.1742], ["C", "2i", 0.3625, 0.8965, 0.2594], ["C", "2i", 0.4307, 0.2456, 0.8811], ["C", "2i", 0.4435, 0.1026, 0.8929], ["C", "2i", 0.459, 0.2217, 0.7641], ["C", "2i", 0.4443, 0.4367, 0.4837], ["H", "2i", -0.0749, 0.4677, 0.0669], ["H", "2i", 0.0279, 0.3884, 0.7506], ["H", "2i", -0.0052, 0.776, 0.9754], ["H", "2i", 0.1614, 0.8083, 0.799], ["H", "2i", 0.149, 0.9494, 0.1255], ["H", "2i", 0.2318, 0.2523, 0.1438], ["H", "2i", 0.2356, 0.52, 0.2903], ["H", "2i", 0.2488, 0.2956, 0.9014], ["H", "2i", 0.2525, 0.0484, 0.8581], ["H", "2i", 0.2653, 0.1936, 0.713], ["H", "2i", 0.2721, 0.4666, 0.103], ["H", "2i", 0.3659, 0.7276, 0.8788], ["H", "2i", 0.3817, 0.076, 0.2075], ["H", "2i", 0.4019, 0.6902, 0.0669], ["H", "2i", 0.4647, 0.6889, 0.2517], ["H", "2i", 0.5117, 0.8979, 0.0246], ["S", "2i", 0.0389, 0.0781, 0.3714], ["S", "2i", 0.2195, 0.3965, 0.5563], ["S", "2i", 0.2785, 0.85, 0.4431], ["S", "2i", 0.4636, 0.678, 0.6291]], "relaxed_in": "r²SCAN+rVV10", "starting_structure": "a measured one from the Crystallography Open Database"}, "values": {"mean_charges_e": {"C": -0.08, "H": 0.01, "S": 0.25}, "charges_of_unlike_sites_e": {"C1": 0.02, "C2": -0.31, "C3": 0.0, "C4": 0.02, "C5": 0.06, "C6": 0.01, "C7": -0.37, "C8": -0.37, "C9": 0.01, "C10": 0.06, "C11": 0.02, "C12": 0.02, "C13": 0.01, "C14": -0.31}, "mean_basin_volumes_Å3": {"C": 9.3, "H": 6.7, "S": 22.7}}, "ground_state": {"method": "r²SCAN+rVV10", "program": "our DFT code", "energy_above_hull_meV_per_atom": 156, "magnetic_order": "none"}, "notes_on_the_results": {"notes": ["The remaining notes are on the crystal's structure and ground state.", "Its volume ends 7% smaller than in the measured structure from which it began. The calculation leaves out thermal and zero-point expansion."]}, "run_times": {"this_property": ["Our DFT code, r²SCAN+rVV10 single point with Bader charges (68 atoms, 72 k-points): 41 s on 16 vCPUs (AMD EPYC)."]}}